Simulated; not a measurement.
{"formula": "CaGeSeO6", "space_group": "P-31c", "property": "spin–orbit splittings at the band edges", "method": {"name": "r²SCAN with spin–orbit coupling", "program": "dft", "known_error": "In our tests on 11 semiconductors with no atom heavier than tellurium, r²SCAN's split-off energies were typically 5% under the measured ones (in Carrier and Wei, arXiv:cond-mat/0403409), while its gaps are usually too narrow, and its spin splittings have had only one test against measurement (Sakano et al., arXiv:1205.3005)."}, "notes": ["The bands, and so the gap, were made self-consistent with spin–orbit coupling, with no atom moved.", "The crystal has an inversion, which with time reversal keeps every level twofold, so no band's spins are split.", "Coordinates of k are in the reciprocal axes of the conventional cell.", "The remaining notes are on the crystal's structure and ground state.", "The gap in r²SCAN is typically 20 to 30% too narrow, by our tests."], "structure": {"cell": {"a": 4.873, "c": 10.151}, "sites": [["Ca", "2b", 0, 0, 0], ["Ge", "2c", "1/3", "2/3", 0.25], ["Se", "2d", "2/3", "1/3", 0.25], ["O", "12i", 0.0133, 0.3826, 0.6485]], "relaxed_in": "r²SCAN", "starting_structure": "a calculated one from the Alexandria database"}, "values": {"r²SCAN_gap_without_the_coupling_eV": 3.72, "r²SCAN_gap_with_the_coupling_eV": 3.72, "valence_top_at": "near k = (0.21, 0.21, 0.33)", "conduction_bottom_at": "Γ", "valence_spin_splitting_meV": 0, "valence_spin_splitting_coefficient_α_eV_Å": 0, "conduction_spin_splitting_meV": 0, "conduction_spin_splitting_coefficient_α_eV_Å": 0}, "ground_state": {"method": "r²SCAN", "program": "dft", "energy_above_hull_meV_per_atom": 83, "magnetic_order": "none"}, "notes_on_the_results": {"notes": ["Without the coupling, neither edge is a threefold level that lies clear of the other bands, so no split-off energy is given."]}, "run_times": {"this_property": ["r²SCAN+SOC single point with band energies (18 atoms, 75 k-points, with a search for the band edges over many further k-points): 12 s on 16 vCPUs (AMD EPYC)."]}}